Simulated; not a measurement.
{"formula": "Ba2RhZnN", "space_group": "P4/mmm", "property": "optical response and colour of a metal", "method": {"name": "r²SCAN+rVV10", "program": "dft", "known_error": "In our tests on 21 metals, its reflectance near 633 nm missed the measured one by 4 percentage points in the median, but by 19 to 28 in copper, TiN and AuAl₂, and in an earlier test by 38 in VN."}, "notes": ["The spectrum is that of independent particles, without local fields or spin–orbit coupling. The free electrons' damping isn't calculated, but taken as 0.1 eV. The transitions between bands are smeared by 0.1 eV, and their lifetimes, which would smooth peaks and dips, are left out.", "A reflectance is a flat surface's at normal incidence, and the colour is that of its mirror reflection in daylight. They and ε are means over polarisations. The film is free-standing and has that mean ε, and the sunlight is AM1.5G. The sphere is far smaller than the wavelength, and a value for a range is a mean over photon energy. The dip is the lowest clear local minimum from 390 to 750 nm, and its place is only rough.", "The lowest plasmon is taken as the first energy at which ε₁ rises through zero with an ε₂ under 2, or under 5 if that zero is sharp. The strongest peak of energy loss can lie far higher. Over 8 eV ε₁ often grazes zero, so the plasmon can be many eV wide, and another zero could have counted. Its energy hasn't been tested against measurement."], "structure": {"cell": {"a": 5.725, "c": 3.789}, "sites": [["Ba", "2e", 0, 0.5, 0.5], ["Rh", "1a", 0, 0, 0], ["Zn", "1c", 0.5, 0.5, 0], ["N", "1b", 0, 0, 0.5]], "relaxed_in": "r²SCAN+rVV10", "starting_structure": "a calculated one from the Alexandria database"}, "values": {"unscreened_plasma_energy_of_free_electrons_eV": 4.06, "least_unscreened_plasma_energy_over_polarisations_eV": 3.88, "polarisation_of_plasmon_and_onset": "along c", "lowest_plasmon_eV": 10.29, "interband_onset_eV": null, "reflectance_percent": {"450 nm": 50, "550 nm": 53, "633 nm": 49, "650 nm": 48}, "permittivity_at_633_nm": {"ε1": -0.95, "ε2": 10}, "dip_in_reflectance": {"wavelength_nm": 700, "reflectance_percent": 45}, "interband_ε2": {"0.5 eV": 41, "0.75 eV": 23, "1 eV": 27, "1.25 eV": 19, "1.5 eV": 11, "2 eV": 10, "3 eV": 5.5, "5 eV": 4.7}, "plasmonic_quality_−ε1/ε2_at_633_nm": 0.09, "colour_CIELAB": {"L*": 77, "a*": -4, "b*": 1, "C*": 4}, "sunlight_absorbed_by_an_opaque_piece_percent": 45, "daylight_through_a_10_nm_film_percent": 40, "width_of_hyperbolic_range_eV": 0.0, "absorption_of_a_small_sphere_in_water_um2_per_um3": {"400 to 700 nm": 29, "700 to 1350 nm": 10}, "mean_interband_ε2_from_800_to_2500_nm": 22}, "ground_state": {"method": "r²SCAN+rVV10", "program": "dft", "energy_above_hull_meV_per_atom": 103, "magnetic_order": "none"}, "notes_on_the_results": {"notes": ["The free electrons' plasma energy is 4.06 eV (3.9 across c and 4.4 along c). The plasmon is given for light polarised along c, where the crystal conducts best. That polarisation's ε₁ first rises through zero at 4.03 eV, but with an ε₂ of 3.3 that is too damped to count as a plasmon. With such a loss a zero counts only if its width is under a fifth of its energy, and this one's width is 1.08 eV. The lowest zero that is sharp, or has little loss, is the plasmon at 10.29 eV.", "Up to 8 eV, the mean ε₂ of the transitions between bands has local peaks of 10 at 2.2 eV, 6.4 at 4.8 eV and 3.2 at 7.0 eV. For light polarised along c, the ε₂ of the transitions between bands is already over 1 at 0.3 eV, the lowest energy that is looked at, so no onset is given. A clear window, in which it stays under 1 just above the plasmon, is looked for only where the plasmon lies under 5 eV.", "At 633 nm, by axis, ε is 5.2 + 10i across c and −13 + 10i along c. Depending on the polarisation, it reflects 36% across c and 74% along c, a contrast of 38 points.", "Between 0.5 and 5 eV, a small sphere of it in water absorbs with its most prominent peak at 3.12 eV, where its cross-section for each volume is 69 μm² per μm³ and ε is −3.2 + 3.1i for the polarisation that absorbs most. By 5 eV that cross-section has risen further, to 94. The sphere's plasmon needs ε₁ near −3.5 and a small ε₂.", "From 1.55 eV to 2.44 eV, ε₁ is negative for one polarisation and positive for another, and that is the widest of several such stretches. But to count as hyperbolic it has to be larger in size than ε₂ in both, and no such range is 0.05 eV wide. Within that stretch it comes nearest at 1.84 eV, where ε is 5.0 + 7.6i across c and −15 + 11i along c."]}, "run_times": {"this_property": ["r²SCAN+rVV10 single point with independent-particle optics (5 atoms, 504 k-points, 252-point k-mesh for the optics, 79 bands, k·p interpolation between the k-points): 45 s on 4 vCPUs (AMD EPYC)."]}}